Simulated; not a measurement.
{"formula": "C8H9ClN4O", "space_group": "P-1", "property": "refractive index and optical absorption", "method": {"name": "r²SCAN+rVV10 by independent particles, moved to HSE06's gap, without excitons, local fields, phonons or spin–orbit coupling", "program": "dft", "known_error": "In our tests on three crystals of molecules or rare-gas atoms the refractive index was 6 to 9% too high, partly because their relaxed cells are denser than the measured ones."}, "notes": ["Local fields, which are strong in a molecule or a molecular ion, would lower the index most along its bonds, and can halve the birefringence, though they hardly changed a carbonate's.", "The onsets rest on HSE06's gap, which is too narrow in such crystals, and leave out excitons, which lower a real edge and so take back much of that error, or reverse it. In our two tests, that gap lay 0.3 and 0.4 eV above the measured edge of absorption.", "Coordinates of k are in the reciprocal axes of the conventional cell.", "The remaining notes are on the crystal's structure and ground state.", "In a crystal of molecules, the gap in r²SCAN+rVV10 was typically 35 to 45% narrower than by G₀W₀ in our tests."], "structure": {"cell": {"a": 6.623, "b": 8.138, "c": 9.412, "alpha": 64.15, "beta": 84.61, "gamma": 73}, "sites": [["C", "2i", 0.0273, 0.1664, 0.0855], ["C", "2i", 0.0569, 0.361, 0.2011], ["C", "2i", 0.0694, 0.7256, 0.8326], ["C", "2i", 0.1824, 0.5268, 0.2758], ["C", "2i", 0.2372, 0.1499, 0.0412], ["C", "2i", 0.2678, 0.3451, 0.1611], ["C", "2i", 0.3236, 0.7105, 0.3634], ["C", "2i", 0.3619, 0.2378, 0.079], ["H", "2i", 0.0145, 0.7082, 0.3725], ["H", "2i", 0.0641, 0.9068, 0.943], ["H", "2i", 0.1253, 0.8734, 0.4579], ["H", "2i", 0.2319, 0.7122, 0.798], ["H", "2i", 0.3043, 0.0678, 0.9745], ["H", "2i", 0.3874, 0.8828, 0.447], ["H", "2i", 0.3729, 0.287, 0.6714], ["H", "2i", 0.4605, 0.429, 0.7406], ["H", "2i", 0.4756, 0.7742, 0.9553], ["O", "2i", 0.002, 0.4801, 0.2756], ["N", "2i", 0.165, 0.6465, 0.3441], ["N", "2i", 0.2783, 0.8225, 0.437], ["N", "2i", 0.3439, 0.4544, 0.2113], ["N", "2i", 0.4859, 0.3413, 0.6863], ["Cl", "2i", 0.2485, 0.1156, 0.5935]], "relaxed_in": "r²SCAN+rVV10", "starting_structure": "a measured one from the Crystallography Open Database"}, "values": {"refractive_index_at_long_wavelengths": 1.81, "electronic_permittivity": 3.27, "refractive_index_at_589_nm": 1.86, "refractive_index_at_589_nm_by_polarisation": {"at 53° from c": 1.53, "at 18° from a": 1.9, "at 25° from b": 2.11}, "birefringence_at_long_wavelengths": 0.509, "birefringence_at_589_nm": 0.583, "abbe_number": 21, "onset_of_direct_absorption_at_1_per_μm_eV": 4.42, "onset_above_band_gap_eV": 0.08, "onset_of_direct_absorption_at_10_per_μm_eV": 4.58, "direct_absorption_at_589_nm_per_μm": 0, "efficiency_of_an_ideal_solar_cell_0.5_μm_thick_by_direct_absorption_percent": 0.0}, "ground_state": {"method": "r²SCAN+rVV10", "program": "dft", "energy_above_hull_meV_per_atom": 168, "magnetic_order": "none"}, "notes_on_the_results": {"notes": ["Every transition is moved up by 0.75 eV, which makes the least direct gap 4.34 eV, as in HSE06. That is also its band gap.", "The transition across r²SCAN+rVV10's least direct gap, at the zone-boundary point k = (0.5, 0.5, 0.5), is forbidden or nearly so: its Kane energy 2|p|²/m is under 0.01 eV. The first transition at that point whose mean Kane energy is 1 eV or more lies 0.25 eV higher.", "Some polarisation reaches 1 per μm at 4.39 eV, and at 5.45 eV all of them do, a spread of 1.07 eV. The first polarisation lies at 29° from b and the last at 58° from c, 90° apart.", "Up to 11 eV, the mean ε₂, smoothed by 0.1 eV, has 6 peaks, of which the lowest in energy and the most prominent are 6.2 at 4.8 eV, 2.5 at 5.6 eV, 2.9 at 6.1 eV and 2.0 at 9.0 eV."]}, "run_times": {"this_property": ["HSE06 single point with band energies (46 atoms, 18 k-points, bands at 7 k-points): 24 s on 16 vCPUs (AMD EPYC).", "r²SCAN+rVV10 single point with independent-particle optics (46 atoms, 48 k-points, 182 bands, k·p interpolation between the k-points): 40 s on 16 vCPUs (AMD EPYC).", "r²SCAN+rVV10 single point with independent-particle optics (46 atoms, 48 k-points, 1 k-point for the optics, 69 empty bands): 26 s on 16 vCPUs (AMD EPYC).", "Together these used 24 vCPU-minutes."]}}